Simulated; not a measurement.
{"material": "amorphous SiO₂/largely crystalline HfO₂ with an oxide layer of 75% V and 25% Sn", "family": "dipole layers between amorphous silica and largely crystalline hafnia", "design": {"dopant": "Sn", "codopant": "V", "share": 75}, "added_cations_1e14_per_cm2": {"Sn": 1.81, "V": 5.44}, "method": "Learned potentials made this structure. NEP89 quenched the two films, and PET-MAD relaxed them, and then, with every mass set to 25 u, melted the middle of the stack at 5000 K, held it at 3200 K for 4.5 ps, cooled it to 1400 K in 9 ps and then to 100 K, and relaxed it. r²SCAN in our DFT code at 500 eV (PAW, Γ point, dipole correction) then relaxed it for up to 12 steps, towards 0.12 eV/Å. Atoms tagged 0 stayed where the potentials put them, and those tagged 2 moved as one body. The undoped stacks' and crystalline oxides' values were calculated beforehand in our DFT code, with the same PAW files. A threshold shift is the vacuum step of a blank, which is the same stack with a layer of HfO₂, less this stack's.", "check_against_measurements": {"summary": "This method missed its check against measured shifts twice. At first, against the stack with no layer, only three of La, Al, Y, Mg and Sc had the right sign, where four were asked. The blank was brought in after that, and Ti, Ta, Sr and three lanthanides were tried, the last with Y standing in for them in the melt. Differences between layers were then 0.32 V off (root mean square), where 0.25 was allowed and predicting no change gives 0.44. Against the blank, ten of the 11 shifts were too negative, and two of the three measured as positive weren't reproduced. The most negative shift was about twice the largest reported for it, and for the four new elements with negative measured shifts, differences were no better than predicting none. So the check supports a large change's direction, and not its size. Most measured doses are unknown, and two values are inferred from abstracts. The other elements, and the gap, thickness and energy, are unchecked.", "properties": {"threshold shift": {"bar": "missed, with differences between layers 0.32 V off, where 0.25 was allowed and predicting no change gives 0.44, and two of three measured positive shifts not reproduced", "least_change_taken_as_resolved": "0.75 V"}}}, "limits": "There is no silicon channel, gate metal or fixed charge, and the layer was put at the interface by hand. The potentials have no explicit long-range electrostatics. PET-MAD's energies favour large dipoles more than r²SCAN's do, so it probably exaggerates differences between layers. The slab's free faces can set its gap. The melt's height is fixed by an assumed volume for each oxide, which the added thickness mostly repeats.", "zero_of_the_shifts": "The blank only adds HfO₂ to HfO₂, which should shift nothing, yet its vacuum step lies 0.26 ± 0.05 V from that of the stack with no layer, for an unknown cause. So the zero of these shifts is unsure by about that much, and those from the blank were mostly more negative than the measured ones. This layer's mean shift is negative from the blank and positive from the stack with no layer, so the calculation doesn't show which way it moves a threshold.", "cells": 119, "threshold_shift_V": {"mean": -0.144, "standard_error": 0.078}, "added_thickness_angstrom": {"mean": 3.389, "standard_error": 0.028}, "slab_gap_r2SCAN_plus_HSE06_opening_eV": {"mean": 2.94, "standard_error": 0.075}, "energy_per_cation_from_crystalline_oxide_eV": {"mean": 0.052, "standard_error": 0.031}, "single_cells_shifts_V": [0.06, 0.16, -1.44, -2.04, -1.49, 0.84, -1.1, -0.28, -0.63, -0.56, -0.71, 0.31, -0.69, 0.26, 0.87, -0.45, 0.54, -0.17, -0.43, -1.11, 0.46, 1.37, 0.58, 0.81, 0.01, -0.46, -0.07, 0.25, -1.94, -0.75, 0.34, -0.2, -1.22, -0.87, -0.02, -0.6, -0.08, 0.62, 1.42, 0.7, -0.58, -0.28, 0.56, 0.87, 0.9, -1.01, -0.01, 0.5, -0.62, -0.06, -0.48, -0.15, 1.45, -0.84, 0.11, -0.62, 0.05, -1.34, 0.59, 0.38, -0.47, 0.84, 1.63, 0.05, -1.33, -0.49, -0.1, 0.89, 1.38, 0.29, 0.03, -0.79, -1.65, 0.42, -1.13, -1.37, -0.54, -0.26, 1.01, -1.02, -0.15, 1.58, 0.47, -0.9, -1.41, -0.6, 0.63, -0.23, -1.79, 0.95, 1.26, -1.55, -0.18, -1.44, 1.32, -0.1, 0.18, -0.46, -0.91, 0.51, 0.74, -0.82, -0.54, -0.49, 1.67, -0.58, 0.24, -1.57, -0.92, 0.56, -0.06, -1.38, -0.35, -0.72, 1.43, -0.53, -0.1, 0.05, -0.02], "report": "Means over 119 cells, each ± its standard error. Learned potentials melted, quenched and relaxed them, and r²SCAN relaxed their middles further.\nLeft out: 9 because the gap was under 0.2 eV.\nThreshold shift from the blank: −0.14 ± 0.08 V. Single cells scatter by 0.85 V, with quartiles of −0.70, −0.15 and +0.49 V.\nThat is a dipole of −0.05 ± 0.03 D for each added cation, counted positive where the hafnia's side is positive.\nFrom the stack with no layer, the shift would be +0.13 ± 0.07 V. The check against measurements didn't settle which zero is better. The two zeros give opposite signs here.\nFormal ionic charges on the same atoms, with no electronic screening, would give −0.77 ± 0.54 V from the blank.\nIn 4 of the cells, HSE06 at fixed atoms moves the shift by −0.09 ± 0.02 V. That isn't included.\nNo measured shift was compared for Sn.\nNo measured shift was compared for V.\nSn: effective coordination number 4.9, with Sn–O bonds of 2.02 Å. Of its oxygens, 28% also bind Si and 47% Hf. Its depths have a standard deviation of 2.3 Å.\nV: effective coordination number 3.9, with V–O bonds of 1.72 Å. Of its oxygens, 17% also bind Si and 55% Hf. Its depths have a standard deviation of 1.9 Å.\nAgainst the stack with no layer, Si–O–Si bridges change by +0.1 ± 0.2 a cell, and oxygens on just one Si by −0.1 ± 0.4. Against the blank, whose HfO₂ itself opens about two bridges, they change by +2.2 ± 0.2 and −4.2 ± 0.4.\nCells with an O–O bond: 2.\nThickness added to the stack with no layer: +3.39 ± 0.03 Å. The melt was held 3.24 Å taller, by an assumed 44.6 Å³ for each added cation with its oxygen, so this thickness mostly repeats an input.\nGap of the whole slab: 2.94 ± 0.07 eV, against 5.09 in the blank. It is r²SCAN's mean of 1.80 eV, plus the 1.14 eV that HSE06 adds in 4 of the cells.\nIn r²SCAN the highest filled state lies 95% on O, with 46% in the two unmelted outer layers. In r²SCAN the lowest empty state lies 69% on V, 27% on O, with 0% in the two unmelted outer layers. A state's shares are as our DFT code divides it among the atoms, and another division would give other shares.\nEnergy to take in a cation from SnO₂ (space group 136, relaxed in r²SCAN in VASP) and V₂O₅ (space group 59, relaxed in r²SCAN in VASP): +0.05 ± 0.03 eV. It includes what the fast quench leaves in the glass.\nr²SCAN's root mean square force on the melted atoms was 0.22 eV/Å before it relaxed them. The largest force left in a cell has a median of 0.10 eV/Å, and is at most 2.63.", "run_times": ["melt and quench of 2 cells with the learned potential PET-MAD, 64 runs (171 atoms): 2,137 to 6,844 s each on 4 vCPUs (AMD EPYC, Intel Xeon).", "r²SCAN relaxation in our DFT code, 128 runs (171 atoms): 112 to 1,856 s each on 16 vCPUs (AMD EPYC, Intel Xeon).", "HSE06 single point in our DFT code, 4 runs (171 atoms): 634 to 1,281 s each on 16 vCPUs (AMD EPYC, Intel Xeon)."]}